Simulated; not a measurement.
{"formula": "Sc3WO7", "space_group": "C222_1", "property": "band gap", "method": {"name": "HSE06, without phonons or spin–orbit coupling", "program": "dft", "known_error": "In our one test on a magnet of a 4d or 5d metal HSE06's gap was about 2 eV wider than the measured one, and in 44 magnetic insulators of 3d metals it missed by 0.7 eV on average."}, "notes": ["Those differ slightly, which adds to the error of any difference between the runs, and can by itself fail a check.", "Whether the gap is direct is judged in the zone of the magnetic cell, which is twice as large as the crystal's primitive cell and folds its bands.", "Spin–orbit coupling, which is left out, may change this gap.", "An atomic sphere holds only a third to three quarters of a 4d or 5d ion's spin.", "The remaining notes are on the crystal's structure and ground state.", "The gap in r²SCAN+U may be too narrow, but a U on Mo or W can also open a gap in a crystal that is really a metal.", "The magnetic orders were compared without spin–orbit coupling, which is strong on W, and can change which is lowest.", "r²SCAN+U can choose the wrong magnetic order, or give one to a crystal that really has none.", "A U can give moments to a compound with one d electron that really has none, as it does the metal SrVO₃, and VO₂, whose ions really pair."], "caution": "Some of these results are doubtful; see the notes after them.", "structure": {"cell": {"a": 7.186, "b": 9.994, "c": 7.003}, "sites": [["Sc", "4a", 0.0388, 0, 0], ["Sc", "8c", 0.2306, 0.2637, 0.7556], ["W", "4a", 0.5041, 0, 0], ["O", "4b", 0, 0.1309, 0.25], ["O", "4b", 0, 0.5895, 0.25], ["O", "4b", 0, 0.8606, 0.25], ["O", "8c", 0.1915, 0.3689, 0.0398], ["O", "8c", 0.2111, 0.3769, 0.4696]], "relaxed_in": "r²SCAN+U (U = 3 eV on W)", "starting_structure": "a calculated one from the Alexandria database"}, "values": {"band_gap_eV": 1.5, "gap_type": "indirect", "least_direct_gap_eV": 1.65, "band_gap_with_spin_orbit_eV": null, "sizes_of_the_largest_moments_within_atomic_spheres_μB": {"W": 0.39}}, "ground_state": {"method": "r²SCAN+U", "program": "dft", "energy_above_hull_meV_per_atom": 76, "band_gap_eV": 1.74, "band_gap_with_spin_orbit_eV": 1.72, "magnetic_order": "antiferromagnetic", "kind_of_order_is_decided_in_this_method": false}, "notes_on_the_results": {"notes": ["HSE06 can hold up moments and open a false gap in a compound of a 4d or 5d metal that is really a metal, as many ruthenates and molybdates are.", "HSE06 with spin–orbit coupling isn't set up here for magnets. The change that the coupling makes in r²SCAN+U would leave a gap of 1.47 eV, but what it does to this partly filled shell there needn't hold in HSE06.", "The remaining notes are on the crystal's structure and ground state.", "The lowest calculated mixture of competing phases rests on the fitted energy of W, with which that metal's compounds are usually off by 0.1 eV for each of its atoms, and seldom by over 0.3. Alloys and other metal-rich compounds of W are left out in r²SCAN+U, and one of them might lower the mixture.", "In its magnetic order, a distortion shifts atoms by up to 0.01 Å, which is averaged out in the structure that is given.", "A U works against bonds between atoms of Mo or W, and favours moments in their place: in our tests with r²SCAN, it removed the pairs of MoO₂'s measured structure, and took the real La₂Mo₂O₇ from 9 to 67 meV per atom above the hull. Here such atoms have moments and lie near enough to bond, so those moments, the structure and any gap may be false, and the crystal may seem more stable than it is."]}, "run_times": {"this_property": ["HSE06 single point with band energies (44 atoms, 16 k-points, bands at 3 k-points, spin-polarised): 96 s on 32 vCPUs (AMD EPYC).", "PBEsol+U single point (44 atoms, 6 k-points, spin-polarised): 41 s on 4 vCPUs (Intel Xeon Platinum 8488C).", "PBEsol+U single point (44 atoms, 6 k-points, spin-polarised): 3 s on one H100 GPU.", "PBEsol+U search for the lowest filling of the orbitals (44 atoms, 6 k-points, spin-polarised, light settings): 79 s on 16 vCPUs (Intel Xeon).", "HSE06 single point with band energies (44 atoms, 16 k-points, bands at 3 k-points, spin-polarised): 5.5 min on 32 vCPUs (AMD EPYC).", "Together these used 4.2 vCPU-hours and 3 s of an H100."]}}